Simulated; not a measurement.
{"formula": "AgIrF6", "space_group": "R-3", "property": "refractive index and optical absorption", "method": {"name": "r²SCAN by independent particles, moved to HSE06's gap, without excitons, local fields, phonons or spin–orbit coupling", "program": "dft", "known_error": "We have no test on magnets, and in our tests on 54 other crystals with direct gaps over 1.2 eV, it missed the refractive index measured below the gap by 3% on average."}, "notes": ["Spin–orbit coupling, which is left out, may change the gap and this spectrum.", "The onsets share the error of HSE06's gap. In our one test on a magnet of a 4d or 5d metal HSE06's gap was about 2 eV wider than the measured one, and in 44 magnetic insulators of 3d metals it missed by 0.7 eV on average.", "The remaining notes are on the crystal's structure and ground state.", "The ground state's two gaps alone don't show whether spin–orbit coupling has inverted the bands.", "The magnetic orders were compared without spin–orbit coupling, which is strong on Ir, and can change which is lowest.", "r²SCAN can choose the wrong magnetic order, or give one to a crystal that really has none."], "caution": "Some of these results are doubtful; see the notes after them.", "structure": {"cell": {"a": 5.176, "c": 15.009}, "sites": [["Ag", "3a", 0, 0, 0], ["Ir", "3b", 0, 0, 0.5], ["F", "18f", 0.0232, 0.3099, 0.4263]], "relaxed_in": "r²SCAN", "starting_structure": "a calculated one, made by putting other elements into a structure from the Materials Project or the Crystallography Open Database and relaxing it with the learned potential PET-OMat"}, "values": {"refractive_index_at_long_wavelengths": 2.41, "electronic_permittivity": 5.79, "refractive_index_at_589_nm": 2.28, "refractive_index_at_589_nm_by_polarisation": {"across c": 2.05, "along c": 2.7}, "birefringence_at_long_wavelengths": 0.589, "birefringence_at_589_nm": 2.587, "abbe_number": null, "onset_of_direct_absorption_at_1_per_μm_eV": 1.39, "onset_above_band_gap_eV": 0.02, "onset_of_direct_absorption_at_10_per_μm_eV": 1.43, "direct_absorption_at_589_nm_per_μm": 43, "efficiency_of_an_ideal_solar_cell_0.5_μm_thick_by_direct_absorption_percent": 32.2}, "ground_state": {"method": "r²SCAN", "program": "dft", "energy_above_hull_meV_per_atom": 0, "magnetic_order": "antiferromagnetic"}, "notes_on_the_results": {"notes": ["Every transition is moved up by 1.13 eV, which makes the least direct gap 1.39 eV, as in HSE06. That is also its band gap, to within 0.02 eV.", "The transition across r²SCAN's least direct gap is forbidden or nearly so: its Kane energy 2|p|²/m is under 0.01 eV. No transition at that point up to 3.0 eV higher has a mean Kane energy of 1 eV. But absorption is strong just above that gap, so the transition across the least direct gap doesn't describe the edge.", "Some polarisation reaches 1 per μm at 1.39 eV, and at 1.48 eV all of them do, a spread of 0.09 eV. By axis, it is first reached at 1.40 eV across c and 1.39 eV along c.", "Up to 8 eV, the mean ε₂, smoothed, has peaks of 8.4 at 1.5 eV, 9.2 at 2.0 eV, 1.6 at 2.9 eV and 4.2 at 5.3 eV.", "Light of 589 nm lies above the direct gap, so the index there is the real part of a complex one, which we haven't tested and which can change fast with the wavelength. The mean index doesn't rise from 656 nm to 486, where it is 2.63 and 0.15, so it has no Abbe number.", "Sunlight (AM1.5G) offers 33.9 mA/cm² above the band gap of 1.37 eV, of which a film 500 nm thick on a mirror, with no reflection at its front, absorbs 32.5. With only the radiative loss of a perfect absorber with that gap, a film's efficiency would be 32.2%. That is as uncertain as the absorption near the edge.", "The shift exceeds the gap that it corrects, so the strength of the absorption near the edge is uncertain. Where that absorption is strong, the index is uncertain too, even at long wavelengths. In a magnet one shift for all transitions is crude, and those within an ion's own shell, which colour many such crystals, are missing. Its magnetic order, with its orbitals, has less symmetry than the given structure, and so adds to any difference between polarisations. Domains, or warmth, would average that part out. If p, d or f levels of Ir form a band edge, spin–orbit coupling mixes them, which can brighten a weak or forbidden transition, though not one that parity forbids, and can shrink the spread between polarisations.", "The order of its spins splits polarisations that the given structure makes alike, so the spread of the onsets is unsure, and the birefringence may owe something to that order.", "The remaining notes are on the crystal's structure and ground state.", "In its magnetic order, a distortion strains the crystal by up to 1.6% and shifts atoms by up to 0.04 Å, which is averaged out in the structure that is given.", "Without a U, the gap in r²SCAN of a compound with moments on an open d shell can be several times too narrow."]}, "run_times": {"this_property": ["HSE06 single point with band energies (16 atoms, 30 k-points, bands at 9 k-points, spin-polarised): 83 s on 16 vCPUs (AMD EPYC).", "r²SCAN single point with independent-particle optics, 2 runs (16 atoms, 400 k-points, spin-polarised): 90 s (1 k-point for the optics, 29 empty bands) and 28 min (60 empty bands) on 16 vCPUs (AMD EPYC).", "Together these used 8.3 vCPU-hours."]}}